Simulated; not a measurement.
{"formula": "Sr2BN2F", "space_group": "Pnma", "property": "electric field gradients and quadrupole couplings", "method": {"name": "r²SCAN", "program": "dft", "known_error": "In our tests on 74 crystals, 83 quadrupole couplings of various elements lay typically 10% from the measured ones, and within 25% four times in five, though small ones can be far off."}, "notes": ["The gradients are for atoms at rest. Vzz is the tensor's principal value of largest size. A coupling is the size of eQVzz/h, for the isotope's tabulated quadrupole moment Q (Stone, IAEA, INDC(NDS)-0833, 2021). A site's number counts its element's sites in the structure's order.", "The remaining notes are on the crystal's structure and ground state.", "The gap in r²SCAN is typically 20 to 30% too narrow, by our tests."], "structure": {"cell": {"a": 9.866, "b": 3.907, "c": 10.196}, "sites": [["Sr", "4c", 0.0262, 0.25, 0.1617], ["Sr", "4c", 0.1767, 0.25, 0.52], ["B", "4c", 0.2288, 0.25, 0.8276], ["N", "4c", 0.1471, 0.25, 0.9337], ["N", "4c", 0.3172, 0.25, 0.7293], ["F", "4c", 0.4537, 0.25, 0.1005]], "relaxed_in": "r²SCAN", "starting_structure": "a measured one from the Crystallography Open Database"}, "values": {"sites": {"Sr1": {"Vzz_1e21_V_per_m2": 2.93, "asymmetry": 0.8, "isotope": "87Sr", "quadrupole_coupling_size_MHz": 21.6, "highest_NQR_line_MHz": 3.4}, "Sr2": {"Vzz_1e21_V_per_m2": 4.93, "asymmetry": 0.58, "isotope": "87Sr", "quadrupole_coupling_size_MHz": 36.4, "highest_NQR_line_MHz": 5.89}, "B": {"Vzz_1e21_V_per_m2": -3.44, "asymmetry": 0.01, "Vzz_axis": "towards a neighbouring N", "isotope": "11B", "quadrupole_coupling_size_MHz": 3.38, "highest_NQR_line_MHz": 1.69}, "N1": {"Vzz_1e21_V_per_m2": -0.7, "asymmetry": 0.14, "isotope": "14N", "quadrupole_coupling_size_MHz": 0.345, "highest_NQR_line_MHz": 0.271}, "N2": {"Vzz_1e21_V_per_m2": -1.47, "asymmetry": 0.07, "isotope": "14N", "quadrupole_coupling_size_MHz": 0.725, "highest_NQR_line_MHz": 0.557}, "F": {"Vzz_1e21_V_per_m2": 0.42, "asymmetry": 0.41}}}, "ground_state": {"method": "r²SCAN", "program": "dft", "energy_above_hull_meV_per_atom": 0, "magnetic_order": "none"}, "notes_on_the_results": {"notes": ["By Löwdin's projections, B's p orbital along the axis of Vzz holds 0.81 electrons, and the two across it 0.69 each on average. These counts move charge from anions to cations, so they compare only between sites with like neighbours, and to about 0.03 electron. So small an imbalance says little about the gradient."]}, "run_times": {"this_property": ["r²SCAN single point with electric field gradients (24 atoms, 96 k-points): 28 s on 4 vCPUs (Intel Xeon).", "r²SCAN single point (24 atoms, 96 k-points): 43 s on 4 vCPUs (Intel Xeon).", "Together these used 4.7 vCPU-minutes."]}}